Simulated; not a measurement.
{"material": "amorphous Ti₂Y₂O₇ on monolayer MoS₂", "family": "amorphous insulators on monolayer channels", "design": {"channel": "MoS2", "host": "Y", "guest": "Ti", "share": 0.5, "nitrogen": 0}, "what": "one cell of amorphous Ti₂Y₂O₇", "formula": "Ti18Y18O63", "method": "Quenched from the melt with the learned potential PET-MAD, which also gave the vibrations, and relaxed with its cell in r²SCAN (our DFT code). The gap with vibrations is from one snapshot, so its difference from the gap at rest is noisy. A gap is at Γ. It passes over one filled level for every 20 anions, and up to as many empty ones that are spread over fewer than ten atoms. The optical permittivity is from r²SCAN in VASP.", "check_against_measurements": {"summary": "This method failed its check, against 20 barriers for holes by photoemission on MoS₂ and WS₂ of one or more layers. A change of insulator was 1.31 eV off (root mean square), where 0.5 was allowed and predicting no change gives 1.28. The values were 1.0 eV off, and the worst, one each of TiO₂ and ZnO, 2.5 eV. Three changes of channel on silica were 0.95 eV off, against 0.57. Six conduction edges by internal photoemission were from 0.4 eV too low to 1.4 eV too high. These figures are from before hydrogen was tethered to the anions in the melt. The channel's gap, which the barrier for electrons subtracts, is unchecked, as are the density, the permittivity and the bonds.", "properties": {}}, "caveats": ["By our own rule, a cell is partly crystallised if its cations' strongest Bragg peak is over half a perfect crystal's. Glassy ones have 0.15 to 0.4 of it, and some lie between.", "The hybrid's gaps of these glasses can miss those of real films by about 2 eV either way. Silica's is 9.9 eV against a measured 8.9 (Afanas'ev and Stesmans, 2000)."], "quench_ps": 14.7, "partly_crystallised": false, "density_g_cm3": 4.313, "optical_permittivity_zz": 4.212, "gap_ev": {"r2scan": 3.698, "hse06": 4.913, "dielectric_dependent_pbe0": 5.559, "dielectric_dependent_pbe0_with_vibrations": 5.307}, "cations": {"Ti": {"anions_around": 5.222, "median_bond_angstrom": 1.916}, "Y": {"anions_around": 6.833, "median_bond_angstrom": 2.319}}, "largest_force_left_ev_angstrom": 0.043, "structure_from_learned_potential": {"lattice_angstrom": [[11.016, 0.0, 0.0], [0.0, 11.016, 0.0], [0.0, 0.0, 11.016]], "sites_fractional": [["O", 0.7142, 0.8898, 0.4954], ["Ti", 0.6906, 0.4013, 0.8381], ["Ti", 0.428, 0.8811, 0.0364], ["Ti", 0.9534, 0.4543, 0.1237], ["O", 0.4196, 0.2758, 0.9244], ["O", 0.0111, 0.202, 0.6733], ["O", 0.6062, 0.4968, 0.9529], ["Ti", 0.2026, 0.5372, 0.1715], ["Ti", 0.6506, 0.9104, 0.6603], ["Y", 0.4662, 0.4082, 0.3101], ["O", 0.21, 0.5803, 0.8379], ["O", 0.2069, 0.9208, 0.5979], ["Ti", 0.0722, 0.3155, 0.5511], ["Y", 0.6087, 0.796, 0.3124], ["O", 0.6943, 0.1646, 0.0641], ["O", 0.5971, 0.4269, 0.4687], ["O", 0.2009, 0.6581, 0.5962], ["O", 0.2989, 0.5257, 0.316], ["Y", 0.421, 0.5615, 0.8787], ["O", 0.3112, 0.4793, 0.0671], ["Y", 0.1804, 0.7378, 0.9581], ["Ti", 0.6962, 0.5666, 0.0894], ["O", 0.5308, 0.6996, 0.4643], ["O", 0.805, 0.8727, 0.0866], ["O", 0.3473, 0.4393, 0.7144], ["Y", 0.9696, 0.5205, 0.8536], ["O", 0.1837, 0.4422, 0.5124], ["Y", 0.0794, 0.0136, 0.0623], ["O", 0.2454, 0.2157, 0.725], ["Ti", 0.8361, 0.756, 0.4939], ["O", 0.2557, 0.7598, 0.3947], ["O", 0.2644, 0.9165, 0.0778], ["Y", 0.6244, 0.5799, 0.6092], ["O", 0.9514, 0.3424, 0.4499], ["O", 0.6332, 0.4531, 0.2143], ["O", 0.3977, 0.7381, 0.9642], ["O", 0.2922, 0.0025, 0.3475], ["Ti", 0.2684, 0.8463, 0.245], ["O", 0.8502, 0.5538, 0.2054], ["O", 0.6229, 0.6918, 0.1428], ["O", 0.0145, 0.8354, 0.0057], ["O", 0.4815, 0.1556, 0.716], ["Y", 0.3114, 0.0162, 0.7437], ["O", 0.6819, 0.9931, 0.2924], ["O", 0.1941, 0.8657, 0.8117], ["O", 0.8647, 0.3954, 0.9838], ["Ti", 0.8426, 0.2257, 0.0351], ["O", 0.4173, 0.9869, 0.9054], ["O", 0.7053, 0.9713, 0.8148], ["Ti", 0.3933, 0.2872, 0.7656], ["O", 0.7887, 0.4911, 0.7509], ["O", 0.7343, 0.2379, 0.851], ["Y", 0.5783, 0.2457, 0.5534], ["O", 0.0005, 0.7058, 0.7873], ["O", 0.2164, 0.7037, 0.1578], ["O", 0.9563, 0.9376, 0.7498], ["O", 0.0665, 0.6045, 0.3203], ["O", 0.1504, 0.1926, 0.441], ["O", 0.1081, 0.3522, 0.9257], ["Ti", 0.1856, 0.5984, 0.4231], ["O", 0.4334, 0.8422, 0.2158], ["O", 0.1601, 0.1506, 0.1952], ["O", 0.8269, 0.7758, 0.3329], ["O", 0.7941, 0.5958, 0.4922], ["O", 0.1888, 0.1226, 0.9272], ["Y", 0.9562, 0.7436, 0.1805], ["Y", 0.7722, 0.4293, 0.3622], ["Y", 0.254, 0.2767, 0.0605], ["Y", 0.3782, 0.766, 0.5721], ["O", 0.7082, 0.0836, 0.6001], ["Ti", 0.0994, 0.2251, 0.8307], ["Y", 0.8522, 0.1079, 0.7436], ["O", 0.4676, 0.65, 0.7097], ["Ti", 0.7304, 0.0046, 0.1351], ["O", 0.415, 0.235, 0.4423], ["Ti", 0.203, 0.5154, 0.6843], ["O", 0.5827, 0.9638, 0.0611], ["Ti", 0.295, 0.1662, 0.3414], ["O", 0.9528, 0.1525, 0.9183], ["O", 0.0523, 0.5764, 0.0527], ["Ti", 0.0721, 0.8323, 0.7001], ["O", 0.5704, 0.3827, 0.723], ["O", 0.3722, 0.2576, 0.218], ["O", 0.9, 0.0962, 0.141], ["O", 0.7284, 0.7622, 0.6821], ["O", 0.0873, 0.894, 0.2487], ["O", 0.8684, 0.3175, 0.1921], ["Y", 0.5711, 0.1068, 0.9111], ["O", 0.0602, 0.4258, 0.6986], ["O", 0.1004, 0.3897, 0.1881], ["O", 0.9234, 0.0593, 0.4188], ["Y", 0.8426, 0.8091, 0.8855], ["Y", 0.9988, 0.2098, 0.294], ["Ti", 0.7615, 0.0586, 0.4318], ["O", 0.7194, 0.2165, 0.4062], ["O", 0.9905, 0.8087, 0.5353], ["O", 0.8181, 0.636, 0.9798], ["O", 0.487, 0.9154, 0.6508], ["Y", 0.1015, 0.9564, 0.4384]]}, "structure_after_r2scan": {"lattice_angstrom": [[10.802, -0.064, -0.083], [-0.064, 11.265, -0.027], [-0.083, -0.027, 10.98]], "sites_fractional": [["O", 0.7158, 0.8921, 0.4944], ["Ti", 0.6907, 0.4002, 0.8402], ["Ti", 0.427, 0.8843, 0.0336], ["Ti", 0.9548, 0.4536, 0.1223], ["O", 0.4228, 0.2652, 0.9284], ["O", 0.0077, 0.2102, 0.6751], ["O", 0.6049, 0.4943, 0.9527], ["Ti", 0.2081, 0.538, 0.1665], ["Ti", 0.6516, 0.91, 0.6573], ["Y", 0.4666, 0.4027, 0.3134], ["O", 0.2031, 0.5857, 0.8366], ["O", 0.2053, 0.9182, 0.5956], ["Ti", 0.0769, 0.3182, 0.5519], ["Y", 0.608, 0.7965, 0.3121], ["O", 0.6913, 0.1652, 0.0648], ["O", 0.6008, 0.4246, 0.4724], ["O", 0.2011, 0.6555, 0.592], ["O", 0.3049, 0.5254, 0.3137], ["Y", 0.4184, 0.5651, 0.8841], ["O", 0.3173, 0.477, 0.0646], ["Y", 0.1785, 0.7426, 0.9564], ["Ti", 0.6942, 0.5638, 0.0931], ["O", 0.5349, 0.7007, 0.4676], ["O", 0.8041, 0.8757, 0.0906], ["O", 0.3433, 0.4368, 0.7324], ["Y", 0.9727, 0.5255, 0.8515], ["O", 0.1928, 0.4414, 0.5127], ["Y", 0.0769, 0.0126, 0.0643], ["O", 0.2456, 0.2138, 0.7252], ["Ti", 0.8309, 0.7549, 0.4964], ["O", 0.26, 0.7567, 0.3928], ["O", 0.2606, 0.914, 0.0764], ["Y", 0.6247, 0.578, 0.6111], ["O", 0.9548, 0.3454, 0.4479], ["O", 0.6325, 0.4503, 0.2158], ["O", 0.3984, 0.742, 0.9629], ["O", 0.2888, 0.0012, 0.3484], ["Ti", 0.268, 0.8431, 0.2438], ["O", 0.8505, 0.5504, 0.2055], ["O", 0.6184, 0.6845, 0.1482], ["O", 0.0112, 0.8362, 0.005], ["O", 0.483, 0.1556, 0.7166], ["Y", 0.311, 0.0185, 0.738], ["O", 0.6795, 0.9931, 0.2921], ["O", 0.1961, 0.8669, 0.8097], ["O", 0.8639, 0.3985, 0.9805], ["Ti", 0.8398, 0.2286, 0.0325], ["O", 0.4133, 0.9863, 0.9026], ["O", 0.7062, 0.9708, 0.8127], ["Ti", 0.397, 0.2864, 0.7703], ["O", 0.7852, 0.4942, 0.7532], ["O", 0.7347, 0.2386, 0.8519], ["Y", 0.5814, 0.2447, 0.5556], ["O", 0.9958, 0.7112, 0.7886], ["O", 0.2244, 0.701, 0.1546], ["O", 0.957, 0.9412, 0.7493], ["O", 0.0692, 0.6031, 0.3167], ["O", 0.1524, 0.197, 0.4422], ["O", 0.1129, 0.3517, 0.9206], ["Ti", 0.1908, 0.5965, 0.4204], ["O", 0.4352, 0.8486, 0.2141], ["O", 0.1585, 0.15, 0.1979], ["O", 0.8219, 0.7711, 0.3329], ["O", 0.7962, 0.5958, 0.4943], ["O", 0.1886, 0.1234, 0.9327], ["Y", 0.9474, 0.74, 0.1763], ["Y", 0.7758, 0.4323, 0.3651], ["Y", 0.2558, 0.2767, 0.0628], ["Y", 0.3786, 0.7649, 0.5738], ["O", 0.7071, 0.0824, 0.5987], ["Ti", 0.1011, 0.2227, 0.8326], ["Y", 0.8523, 0.1073, 0.7447], ["O", 0.4642, 0.6456, 0.7094], ["Ti", 0.7329, 0.0078, 0.1366], ["O", 0.4169, 0.232, 0.445], ["Ti", 0.2044, 0.5174, 0.6831], ["O", 0.5836, 0.9653, 0.0575], ["Ti", 0.2939, 0.162, 0.3419], ["O", 0.9511, 0.1538, 0.9208], ["O", 0.053, 0.5764, 0.0511], ["Ti", 0.0693, 0.8347, 0.6997], ["O", 0.5686, 0.3782, 0.7234], ["O", 0.3737, 0.2547, 0.2211], ["O", 0.8983, 0.0989, 0.1417], ["O", 0.7283, 0.7636, 0.679], ["O", 0.0856, 0.8869, 0.2462], ["O", 0.8688, 0.3181, 0.188], ["Y", 0.5706, 0.1047, 0.9085], ["O", 0.0566, 0.435, 0.692], ["O", 0.1051, 0.3914, 0.1837], ["O", 0.9251, 0.0603, 0.4163], ["Y", 0.8388, 0.8101, 0.8862], ["Y", 0.9969, 0.2112, 0.2952], ["Ti", 0.7602, 0.0604, 0.4311], ["O", 0.7231, 0.2159, 0.406], ["O", 0.9881, 0.8085, 0.5343], ["O", 0.8155, 0.6422, 0.9871], ["O", 0.4851, 0.916, 0.6501], ["Y", 0.0977, 0.9514, 0.4343]]}, "run_times": ["r²SCAN and HSE06 on the channel in our DFT code, 2 runs (3 to 12 atoms): 8 to 30 s each on 16 vCPUs (AMD EPYC, Intel Xeon).", "melt, quench and vibrations of the glass with PET-MAD, 6 runs (99 atoms): 2,020 to 2,360 s each on 4 vCPUs (AMD EPYC).", "r²SCAN relaxation of the glass in our DFT code, 6 runs (99 atoms): 101 to 805 s each on 16 vCPUs (AMD EPYC, Intel Xeon).", "levels of the glass in our DFT code, once with HSE06 and twice with dielectric-dependent PBE0, 6 runs (99 atoms): 215 to 1,195 s each on 16 vCPUs (AMD EPYC, Intel Xeon).", "melt and quench of the film with PET-MAD, 16 runs (122 atoms): 1,054 to 2,323 s each on 4 vCPUs (AMD EPYC, Intel Xeon).", "relaxation of the sheet on the film with PET-MAD and D3, 16 runs (158 atoms): 390 to 633 s each on 4 vCPUs (AMD EPYC, Intel Xeon).", "r²SCAN+rVV10 relaxation of the stack in our DFT code, 16 runs (158 atoms): 59 to 191 s each on 16 vCPUs (AMD EPYC, Intel Xeon)."]}